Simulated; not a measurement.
{"step": "CH2CHCHCH2* + O* → CH2CHCHCH* + OH*", "face": "Ru(0001)", "about": "Part of a network of reactions for the thermal atomic layer deposition of Ru on itself. The slab was cut from the crystal at rev-vdW-DF2's lattice (a = 2.711, c = 4.276 Å), and is 6.4 Å thick, with its lowest 50% of atoms held. In rev-vdW-DF2's tests of this slab with Cl, CO and an adatom, a finer k-mesh than the energies' moved an energy of adsorption by up to 0.01 eV (0.5%), a wider cell (where the site was the same) by 0.01 eV (0.6%), and more held layers by 0.07 eV (3.3%), where the percentages are of those energies' mean size.", "method": "Plane-wave PAW DFT in our DFT code. rev-vdW-DF2 made the structures and vibrations, from starts that learned potentials proposed, and r²SCAN+rVV10, optB88-vdW and RPBE are single points on those structures. optB88-vdW is close kin to rev-vdW-DF2, so their agreement shows little, and RPBE has no dispersion, so it binds large fragments too weakly. A star marks what is adsorbed. Each fragment is alone in its cell on a clean face, where a film that grows is crowded and rough. Energies are electronic, with no zero-point energy unless they say so. The slab is Ru64, with its lowest 32 atoms held, in a cell of 1.02 nm² by 22.5 Å, with a dipole correction. Its k-mesh is 2×2 shifted for structures and 3×3 shifted for energies, which are extrapolated from a Gaussian smearing of 0.2 eV. Each energy had a search for lower electronic states. rev-vdW-DF2's also tested for a magnet, and the other methods have spin only where it found one. Wavenumbers are with the slab held still, so by the reduced mass the stretch of a bond to one of its atoms is too low, by up to about half where that atom is much the lighter. Reactants and products are each at their lowest found, and apart, from runs that aren't among those timed here. Atoms count as bonded within 1.22 times the sum of their covalent radii plus 0.1 Å, and hollows of different stacking aren't told apart.", "search": "The learned potential PET-MAD began 18 scans and 40 guesses with the bonds half made, and refined the lowest, which it also tried at 24 other places. Another learned potential climbed from 32 copies of the lowest tops. DFT tried 3 of the lowest paths, and a lower one may exist. Moves between sites and conformers are taken to be faster than the step. One calculator jumped between all these structures, which is the likely cause of any warning on its trajectory's energy.", "known_errors": ["Against 15 barriers of small molecules on Ru, Rh, Ir and NiAl, derived from measurements (three are those of functionals that match molecular beams, one of them RPBE), the mean absolute error was 0.41 eV (46% of the mean size) in rev-vdW-DF2, 0.50 (55%) in r²SCAN+rVV10, 0.35 (39%) in optB88-vdW and 0.16 (18%) in RPBE. On average rev-vdW-DF2 put the 7 from the gas 0.56 eV (77%) too low, the 5 splittings on the surface 0.29 eV (31%) too low and the 3 recombinations 0.28 eV (22%) too high. In rev-vdW-DF2, 29 differences between them of over 0.2 eV (0.87 on average) were 58% off, and 86% had the right sign. So rev-vdW-DF2 missed our pass mark (0.2 eV and 25%, with differences under 50% off and 85% right in sign). RPBE met it. Trends between faces are barely tested. No measured case had a halogen, a precursor or a large ligand, or was on Mo or a silicide.", "A random 162 steps were searched again on PET-MAD alone, about three times as hard and from another seed. In rev-vdW-DF2 its top was over 0.1 eV lower (about 14% of a typical barrier) in 24, and that much higher in 11. Only 10 of the lower ones were converged saddles that lead to the products, and those were at most 0.5 eV lower.", "As a test of the program alone, VASP made r²SCAN+rVV10 single points on the same structures for 1099 steps of smaller fragments without spin. Its barriers differed from our DFT code's by a mean 0.004 eV (0.6% of their mean size), and by at most 0.03."], "outcome": "The top is a saddle that was converged on DFT's forces, with a negative curvature along its mode. DFT relaxations from its two sides gave the structures before and after it. Those could stop at 0.05 eV/Å, so either may be a shelf and no true minimum.", "top_above_the_reactants_eV": {"rev-vdW-DF2": 1.46, "r²SCAN+rVV10": 1.56, "optB88-vdW": 1.49, "RPBE": 1.46, "range": "0.10 eV, 7% of their mean size (0.10 eV without RPBE)"}, "reaction_energy_eV": {"rev-vdW-DF2": 0.42, "r²SCAN+rVV10": 0.47, "optB88-vdW": 0.43, "RPBE": 0.39, "range": "0.08 eV, 19% of their mean size (0.05 eV without RPBE)", "signs": "agree"}, "rates": {"about": "By transition-state theory, at kT/h over the highest in free energy of the top and the two sides, with no tunnelling, diffusion or count of equivalent paths. Where two fragments meet, a constant is per site, and is to be multiplied by both coverages. The adsorbate's atoms vibrate harmonically on a rigid slab, with imaginary modes and those under 50 cm⁻¹ raised to that, which understates the entropy of what is loosely bound.", "°C": [200, 300, 400], "forward": {"rev-vdW-DF2_zero_point_change_to_the_top_eV": -0.13, "rev-vdW-DF2_prefactor_over_the_top_at_300_°C_per_s": "1.1e+13", "log10_rate_constant_per_s": {"rev-vdW-DF2": [-1.2, 1.3, 3.1], "r²SCAN+rVV10": [-2.3, 0.5, 2.4], "optB88-vdW": [-1.5, 1.1, 2.9], "RPBE": [-1.2, 1.4, 3.2], "range": [1.1, 0.9, 0.8], "range_without_RPBE": [1.1, 0.8, 0.7]}}, "backward": {"rev-vdW-DF2_zero_point_change_to_the_top_eV": -0.11, "rev-vdW-DF2_prefactor_over_the_top_at_300_°C_per_s": "4.7e+12", "log10_rate_constant_per_s": {"rev-vdW-DF2": [2.9, 4.6, 5.8], "r²SCAN+rVV10": [2.2, 4.1, 5.3], "optB88-vdW": [2.6, 4.3, 5.6], "RPBE": [2.5, 4.3, 5.5], "range": [0.7, 0.5, 0.5], "range_without_RPBE": [0.7, 0.5, 0.5]}}}, "in_rev-vdW-DF2": {"apart": {"CH2CHCHCH2*": "C to 1 Ru (×2); C to 3 Ru (×2)", "O*": "O to 3 Ru", "CH2CHCHCH*": "C to 3 Ru; H to 1 Ru; C to 1 Ru (×3)", "OH*": "O to 3 Ru"}, "along_the_path": {"before": {"eV_against_the_top_on_the_structures_mesh": -1.19, "parting_C8–H9_Å": 1.1, "forming_H9–O11_Å": 2.6, "bonded": "C to 1 Ru (×4); O to 3 Ru"}, "top": {"eV_against_the_top_on_the_structures_mesh": 0.0, "parting_C8–H9_Å": 1.49, "forming_H9–O11_Å": 1.27, "bonded": "C to 1 Ru (×3); C to 3 Ru; H to 1 Ru; O to 3 Ru"}, "after": {"eV_against_the_top_on_the_structures_mesh": -0.9, "parting_C8–H9_Å": 4.19, "forming_H9–O11_Å": 0.97, "bonded": "C to 1 Ru (×3); C to 3 Ru; O to 3 Ru"}}, "at_the_top": {"bonds_to_the_slab_Å": {"C1–Ru(s)": [2.21], "C4–Ru(s)": [2.31], "C6–Ru(s)": [2.19], "C8–Ru(s)": [2.15, 2.24, 2.4], "H9–Ru(s)": [1.91], "O11–Ru(s)": [2.06, 2.12, 2.18]}, "own_bonds_Å": {"C1–C4": 1.43, "C4–C6": 1.46, "C6–C8": 1.44}, "bader_charge_e": -1.15, "bader_charges_e": {"C1": -0.14, "C4": -0.09, "C6": -0.09, "C8": -0.46, "O11": -0.94}, "work_function_eV": {"clean": 5.3, "with_it": 4.59}, "d_band_centre_of_the_bonded_atoms_when_clean_eV": -1.46, "largest_move_of_a_slab_atom_Å": 0.1, "wavenumbers_cm-1": "1561i 78 125 223 291 298 305 342 385 414 455 482 610 696 724 792 844 868 916 1023 1041 1078 1170 1199 1340 1362 1390 1421 2640 2986 3002 3027 3074", "structure_Å": "C1 0.00 0.00 2.22; H2 -0.96 0.49 2.44; H3 0.87 0.53 2.62; C4 0.06 -1.43 2.20; H5 0.99 -1.89 2.54; C6 -1.08 -2.34 2.17; H7 -1.01 -3.23 2.79; C8 -2.37 -1.95 1.64; H9 -3.07 -0.65 1.81; H10 -3.24 -2.54 2.05; O11 -3.92 0.21 1.42; Ru(s) 0.27 -0.52 0.09; Ru(s) -1.10 -2.91 0.05; Ru(s) -2.45 -0.56 0.00; Ru(s) -3.83 -2.96 0.02; Ru(s) -3.82 1.83 0.06; Ru(s) -5.25 -0.57 0.06"}}, "run_times": ["a search for a fragment's poses with the learned potential PET-MAD (74 atoms): 463 s on 16 vCPUs (AMD EPYC).", "a search for a step's saddles with the learned potential PET-MAD (75 atoms): 1,140 s on 16 vCPUs (Intel Xeon).", "rev-vdW-DF2 search for a saddle and its ends in our DFT code, with the learned potential PET-MAD choosing the steps (75 atoms): 1,010 s on 16 vCPUs (AMD EPYC).", "rev-vdW-DF2 relaxation of a slab in our DFT code (64 atoms): 29 s on 16 vCPUs (AMD EPYC).", "rev-vdW-DF2 single point on a slab in our DFT code, with a search for lower electronic states, 3 runs (64 to 75 atoms): 16 to 310 s each on 16 vCPUs (AMD EPYC).", "r²SCAN+rVV10 single point on a slab in our DFT code, with a search for lower electronic states, 2 runs (64 to 75 atoms): 130 to 267 s each on 16 vCPUs (AMD EPYC).", "optB88-vdW single point on a slab in our DFT code, with a search for lower electronic states, 2 runs (64 to 75 atoms): 32 to 90 s each on 16 vCPUs (AMD EPYC).", "RPBE single point on a slab in our DFT code, with a search for lower electronic states, 2 runs (64 to 75 atoms): 24 to 54 s each on 16 vCPUs (AMD EPYC).", "searches for saddles and their ends with a learned potential, and not DFT (75 atoms): 17 s on one shared H100.", "rev-vdW-DF2 force constants of an adsorbate by finite differences in our DFT code, 2 runs (75 atoms): 472 to 694 s each on 16 vCPUs (AMD EPYC)."]}